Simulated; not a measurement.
{"formula": "Hf2NiSn", "space_group": "P2_1/m", "property": "relaxed structure and formation energy", "method": {"name": "r²SCAN", "program": "dft", "known_error": "On alloys and other crystals with few anions or none in our tests, it missed measured formation enthalpies by 0.05 eV per atom and volumes by 1.5% on average. Its competing phases and elements may have used any of our builds. Put on one zero, their energies agreed within 0.13 meV per atom in nine of ten, but about one magnetic run in fifty ended in another state."}, "notes": ["The values with spin–orbit coupling rest on a further run, with no atom moved. All the others leave it out.", "The hull is built from a list of measured and predicted phases of these elements, in the same method. Most of those were relaxed by a learned potential and then loosely by DFT, which in a few left the potential's cell as it was.", "In our tests the cohesive energies of 22 transition metals missed by 0.4 eV per atom on average, and a compound carries its elements' errors in proportion.", "The states at the Fermi level are averaged over about 0.1 eV.", "A label such as Hf1 counts that element's sites, in the structure's order.", "The formation energy is relative to hcp Hf, ferromagnetic fcc Ni and grey Sn.", "Our list of phases has no other structure of this formula, so none was compared.", "r²SCAN puts grey tin, the reference for Sn, about 0.1 eV per atom too far below white tin, the metal (against the real difference in Mehl et al., arXiv:2010.07168). So a metal's formation energy can be about 0.1 eV too high for each Sn atom, as our fit to measured intermetallics also finds, with a wide scatter. That changes its energy above the hull only where elemental Sn is a competing phase."], "structure": {"cell": {"a": 5.64, "b": 3.702, "c": 7.809, "beta": 107.5}, "sites": [["Hf", "2e", 0.1665, 0.25, 0.4023], ["Hf", "2e", 0.7525, 0.25, 0.947], ["Ni", "2e", 0.1201, 0.25, 0.8], ["Sn", "2e", 0.6164, 0.25, 0.2929]], "relaxed_in": "r²SCAN", "before_relaxation": {"source": "a guess, made by putting other elements into a known structure and scaling its cell", "space_group": "P2_1/m", "cell": {"a": 5.534, "b": 3.857, "c": 7.75, "beta": 110.33}, "sites": [["Hf", "2e", 0.1972, 0.25, 0.4155], ["Hf", "2e", 0.7329, 0.25, 0.937], ["Ni", "2e", 0.1392, 0.25, 0.7963], ["Sn", "2e", 0.6302, 0.25, 0.2919]]}}, "values": {"formation_energy_eV_per_atom": -0.402, "energy_above_hull_meV_per_atom": 140, "cohesive_energy_eV_per_atom": 5.56, "band_gap_eV": 0.0, "states_at_fermi_level_per_eV_per_atom": 0.61, "unenhanced_sommerfeld_coefficient_mJ_per_K2_per_mol_of_atoms": 1.44, "density_g_per_cm3": 11.41, "volume_Å3_per_atom": 19.44, "magnetic_order": "none", "formation_energy_with_spin_orbit_eV_per_atom": -0.405, "band_gap_with_spin_orbit_eV": 0.0, "states_at_fermi_level_with_spin_orbit_per_eV_per_atom": 0.61, "dimensions_of_bonding": 3, "is_polar": false, "nearest_neighbours_Å": {"Ni–Sn": 2.61, "Hf–Ni": 2.64}, "neighbours": {"Hf1": "3 Ni (2 at 2.65 and 1 at 3.19 Å), 4 Sn (1 at 2.91, 1 at 2.96 and 2 at 2.97 Å) and 7 Hf at 3.32 to 3.70 Å", "Hf2": "4 Ni (2 at 2.64, 1 at 2.65 and 1 at 3.40 Å), 3 Sn (2 at 2.99 and 1 at 3.02 Å) and 9 Hf at 3.24 to 3.70 Å", "Ni": "2 Sn at 2.61 Å and 7 Hf (5 at 2.64 to 2.65 and 2 at 3.19 to 3.40 Å)", "Sn": "2 Ni at 2.61 Å (90° apart) and 7 Hf at 2.91 to 3.02 Å"}, "shortest_distances_of_other_pairs_Å": {"Ni–Ni": 3.7, "Sn–Sn": 3.7}, "lowest_mixture_of_other_formulas": [{"formula": "Hf6NiSn2", "space_group": "P-62m", "share_of_atoms": 0.45, "formation_energy_eV_per_atom": -0.412, "structure_is_from": "Alexandria"}, {"formula": "HfNiSn", "space_group": "F-43m", "share_of_atoms": 0.45, "formation_energy_eV_per_atom": -0.681, "structure_is_from": "the Materials Project"}, {"formula": "HfNi", "space_group": "Cmcm", "share_of_atoms": 0.1, "formation_energy_eV_per_atom": -0.5, "structure_is_from": "the Materials Project"}], "energy_above_that_mixture_meV_per_atom": 140}, "notes_on_the_results": {"notes": ["DFT reaches this structure both by itself and after a learned potential has taken the relaxation's first steps. No distortion of lower symmetry was looked for, except any that an order of spins or orbitals brings, so the crystal may be unstable against one.", "No lower state came from starting with parallel or opposed spins."]}, "run_times": {"relaxation_and_ground_state": ["The learned potential PET-OMat, first guess at the structure, which DFT may not use (8 atoms): 9 s on 4 vCPUs (Intel Xeon).", "r²SCAN single point, 5 runs (8 atoms): from 21 s to 33 s (both of those: 240 k-points, light settings) on 4 vCPUs (Intel Xeon), summing to 2.2 min.", "r²SCAN single point, 9 runs: from 15 s (8 atoms, 240 k-points, spin-polarised, light settings) to 77 s (16 atoms, 120 k-points, spin-polarised, light settings) on 16 vCPUs (Intel Xeon), summing to 4.9 min.", "r²SCAN relaxation, 2 runs (8 atoms): 24 s (270 k-points, 7 steps) and 28 s (560 k-points, 5 steps) on 16 vCPUs (Intel Xeon).", "r²SCAN relaxation (8 atoms, 96 k-points, 6 steps): 37 s on 4 vCPUs (Intel Xeon).", "r²SCAN single point with band energies (8 atoms, 280 k-points, bands at 391 k-points): 20 s on 16 vCPUs (Intel Xeon).", "r²SCAN single point with density of states (8 atoms, 120 k-points, 960-point k-mesh for the density of states): 15 s on 16 vCPUs (Intel Xeon).", "r²SCAN+SOC single point with density of states (8 atoms, 120 k-points, 960-point k-mesh for the density of states): 54 s on 16 vCPUs (Intel Xeon).", "Together these used 2.1 vCPU-hours."]}}